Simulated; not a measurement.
{"formula": "TaNb4C4", "space_group": "I4/m", "property": "Bader charges", "method": {"name": "r²SCAN, with Bader's analysis of the density", "program": "our DFT code", "known_error": "In our tests on over 100 crystals, our DFT code's and VASP's mean charges of an element differed by 0.01 e in the median, and by about 0.3 e at most, in perchlorates, where our DFT code's match a calculation with all the electrons."}, "notes": ["A Bader charge is not an oxidation state: in a salt it's usually smaller, and in an alloy it also counts how the atoms share the space.", "Our own script averages the atoms' charges, and gives any maximum of the density on a bond between two like atoms of a non-metal or metalloid to those atoms.", "Electrons between the atoms, as in an electride, count as an atom's unless the density has a maximum there.", "The values leave out spin–orbit coupling."], "values": {"mean_charges_e": {"Ta": 1.2, "Nb": 1.6, "C": -1.9}, "mean_basin_volumes_Å3": {"Ta": 15.5, "Nb": 12.2, "C": 11.5}}, "structure": {"cell": {"a": 6.998, "c": 4.515}, "sites": [["Ta", "2a", 0, 0, 0], ["Nb", "8h", 0.1918, 0.392, 0], ["C", "8h", 0.097, 0.7013, 0]], "relaxed_in": "r²SCAN", "starting_structure": "a calculated one from the Alexandria database"}, "ground_state": {"method": "r²SCAN", "program": "our DFT code", "energy_above_hull_meV_per_atom": 40, "magnetic_order": "none"}, "run_times": {"this_property": ["Our DFT code, r²SCAN single point with Bader charges (9 atoms, 864 k-points): 29 s on 4 vCPUs (AMD EPYC)."]}}